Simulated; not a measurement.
{"formula": "C12H16CaK2N12O16", "space_group": "C2/m", "property": "point defect", "of": {"defect": "Ca on K's site"}, "method": {"name": "r²SCAN+rVV10 supercell at one k-point, searched from several starting structures in PBEsol, relaxed in VASP, given its energies by single points in our DFT code, corrected for its size, and set against HSE06's band edges", "program": "VASP 6.6.1 for the supercells' structures, with our DFT code for their energies, our DFT code for the band edges and the permittivity, and pydefect 0.10.1 for the correction", "known_error": "This sort of defect wasn't checked systematically, but donors' levels deeper than 0.1 eV were 0.4 eV from measured ones on average, and anion vacancies' 0.6 eV; formation energies were 0.5 eV off for Schottky and Frenkel pairs, nearly all in halides, and a like calculation of neutral oxygen vacancies was 0.8 eV off. All those tests but the oxygen vacancies' had VASP's energies for the supercells, and not our DFT code's. The cells weren't relaxed again in our DFT code, which would usually change the energies only slightly. A capture's relaxation and emission peak are more sensitive to that."}, "notes": ["Charges from +1 to −1 were calculated, in a supercell of 118 atoms whose images lie 10.5 Å apart. There, at one mean-value k-point, away from Γ, VASP relaxed ten defect structures with PBEsol, and then, with r²SCAN+rVV10, the best at each charge that the defect held. A relaxation stops, often at its first step in the second functional, once it is predicted to gain under 4 meV more in the first or 8 meV in the second, and that gain is counted. One that runs out of steps may have up to 50 meV left. The size correction (after Kumagai and Oba) uses a static permittivity of 4.0 to 9.0 by axis.", "The remaining notes are on the crystal's structure and ground state.", "The gap in r²SCAN+rVV10 is typically 20 to 30% too narrow, by our tests."], "caution": "Some of these results are doubtful; see the notes after them.", "values": {"host_band_gap_eV": 6.2, "stable_charges": [1, 0], "further_charges_may_be_stable": true, "transition_levels": [{"charges": "+1/0", "above_valence_band_eV": 4.63, "below_conduction_band_eV": 1.57, "kind": "electron localised at the defect"}], "formation_energy_with_fermi_level_at_valence_band_top_eV": {"+1": -1.87, "0": 2.76}, "formation_energy_with_fermi_level_in_mid_gap_eV": 1.23, "growth_for_these_energies": {"chemical_potentials_from_elements_at_0_K_eV": {"Ca": -5.66, "K": -2.7}, "in_equilibrium_with": ["elemental C", "solid CaCO₃ from the Materials Project", "solid C₃H₃O₃N₃ from the Materials Project", "solid NH₄CH₂O₂N from the Materials Project", "solid KC₃H₂O₃N₃·H₂O", "solid K₂C₃O₃N₃H"]}, "unpaired_electrons": {"+1": 0, "0": 1}, "capture_of_a_carrier": {"charge_before": 0, "captures": "hole", "zero_phonon_line_eV": 4.63, "relaxation_energy_eV": 1.87, "mean_phonon_energy_meV": 119, "huang_rhys_factor": 15.7, "classical_barrier_to_nonradiative_capture_eV": 1.01, "emission_peak_if_radiative_eV": 2.76, "emission_width_at_300_K_eV": 1.12}}, "structure": {"cell": {"a": 10.487, "b": 16.267, "c": 6.841, "beta": 97.97}, "sites": [["K", "4i", 0.3602, 0, 0.2213], ["Ca", "2a", 0, 0, 0], ["C", "4g", 0, 0.3208, 0], ["C", "4h", 0, 0.3141, 0.5], ["C", "8j", 0.1024, 0.1832, 0.5909], ["C", "8j", 0.1032, 0.1901, 0.0906], ["O", "4g", 0, 0.3962, 0], ["O", "4h", 0, 0.3894, 0.5], ["O", "4i", 0.1058, 0, 0.3318], ["O", "4i", 0.1923, 0, 0.8579], ["O", "8j", 0.1997, 0.1476, 0.676], ["O", "8j", 0.1999, 0.1538, 0.1748], ["N", "4g", 0, 0.1489, 0], ["N", "4h", 0, 0.1414, 0.5], ["N", "8j", 0.1009, 0.2681, 0.59], ["N", "8j", 0.1005, 0.2751, 0.0911], ["H", "8j", 0.0753, 0.0482, 0.398], ["H", "8j", 0.1787, 0.2986, 0.6681], ["H", "8j", 0.1776, 0.306, 0.1687], ["H", "8j", 0.2018, 0.0487, 0.7766]], "relaxed_in": "r²SCAN+rVV10", "starting_structure": "a measured one from the Crystallography Open Database"}, "ground_state": {"method": "r²SCAN+rVV10", "program": "our DFT code", "energy_above_hull_meV_per_atom": 6, "magnetic_order": "none"}, "notes_on_the_results": {"notes": ["Aligned by the mean electrostatic potential, HSE06's valence-band top lies 0.70 eV below r²SCAN+rVV10's, and its conduction-band bottom 0.47 eV above r²SCAN+rVV10's, whose gap is 5.03 eV with the supercell's settings. Unless it is said below, a deep level stays put while those edges move, so its depth changes by that edge's shift.", "The formation energies and levels are from single points in our DFT code with r²SCAN+rVV10, at the same k-point, on the structures that VASP relaxed: the perfect cell's and the defect's at a charge of +1, and also as the trapped electron distorts it. The elements' energies are our DFT code's too, as the chemical potentials are. The structures, the spins, the orbitals that decide which states count and the relaxation that follows a capture are VASP's. So are r²SCAN's own gap and band edges above, and the energy by which the perfect crystal traps a carrier, which therefore compares only roughly with the energies here.", "At the level (+1/0) the electron is localised on and around one C (one with 2 N and 1 O neighbours). Its energy is taken from the orbital that it fills, in the distorted cell with that orbital empty, since r²SCAN would spread it out, and moves with the conduction-band bottom from r²SCAN to HSE06. It isn't known whether the defect can turn negative, since no starting structure put a second electron into the first one's distortion.", "At a charge of +1, it has 8 O at 2.43 to 2.94 Å and 4 H at 3.06 to 3.42 Å, where K had 8 O at 2.81 to 3.01 Å and 4 H at 3.35 to 3.40 Å. At a charge of 0 the defect has the localised electron. 41% of its orbital is on one C, with 20% on one O and 20% in all on two N nearby. The C's bond to O, of 1.25 Å, lengthens by 0.07 Å, and its 2 bonds to N, of 1.36 Å, lengthen by 0.06 Å. The C moves 0.30 Å out of the plane of those three.", "By these energies the crystal can't form from H₂, N₂ and O₂ at 1000 K and 1 bar (−0.71 eV for H, −1.03 eV for N and −1.10 eV for O), so, of the growths that its competing phases allow, the one that needs the least of those gases is taken, whether or not it is the best. These energies put the crystal 4 meV per atom above its competing phases of other formulas, which is within the functional's error, so it is taken as level with them, which narrows the chemical potentials' range or fixes them.", "At a charge of 0 the defect can capture a hole from the valence-band top, which frees 4.63 eV. The atoms then move, by 2.8 amu^½ Å in mass-weighted distance, and give 1.87 eV to phonons, so the emission peaks at 2.76 eV. Of that relaxation, 0.36 eV is the correction for the cell's size, mostly for the ions' polarisation beyond it. The motion and its forces are only those within the cell. By the forces that set off that motion, the phonons' mean energy is 119 meV, and so the Huang–Rhys factor is 16. That makes the band 1.11 eV wide at half its height in the cold, and 1.12 eV at 300 K. The two states' parabolas cross 1.0 eV up, which is the classical barrier to capture without light. Any error in HSE06's gap passes into these energies. Stiff modes rule the phonons' mean energy, so the Huang–Rhys factor is a lower bound. The hole is taken from its band's edge, though by this method it first traps itself in this crystal, by 0.64 eV, which would lower the zero-phonon line by as much. In our tests in GaN, this method's emission peaks were 0.15 to 0.9 eV too low.", "At a charge of −1 the extra electrons spread widely from each of the search's usual starting structures that settled in PBEsol, whose conduction band lies too low. So four distorted starting structures were relaxed again at a k-point where that band lies 0.12 eV higher. None gave a settled structure with those electrons localised in the gap. A DX centre isn't ruled out.", "By this method an electron also traps itself in the perfect crystal, by 0.90 eV, so no more than the rest of its depth binds it to the defect.", "With the Fermi level less than 1.87 eV above the valence-band top its energy is below zero, so it would form until it had pushed the Fermi level back.", "Only the nearest neighbours are listed, so longer bonds may be left out. HSE06 often makes so wide a gap too narrow, by a few tenths of an eV or, in the widest, by over 2 eV, so levels may lie further from one edge or both than is given, and one just inside the true gap may be missed. The edges' error also passes into the formation energies of charged states, and of those with a shallow or localised carrier."]}, "run_times": {"this_property": ["Our DFT code, r²SCAN single point, 2 runs (59 atoms): 14 s (24 k-points) and 21 s (80 k-points) on 16 vCPUs (AMD EPYC).", "Our DFT code, r²SCAN single point with band energies, 3 runs (59 atoms): from 17 s (24 k-points, bands at 32 k-points) to 23 s (36 k-points, bands at 4 k-points) on 16 vCPUs, summing to 62 s.", "Our DFT code, HSE06 single point with band energies (59 atoms, 12 k-points, bands at 3 k-points): 5.1 min on 16 vCPUs (Intel Xeon).", "Our DFT code, r²SCAN DFPT Γ-point phonons, permittivity and Born charges with their ground state (59 atoms, 24 k-points, further k-points of its own for the field's response): 4.2 min on 16 vCPUs (Intel Xeon).", "pydefect, finite-size charge corrections, 18 runs: 2 to 6 s each on 4 vCPUs, summing to 59 s.", "Our DFT code, r²SCAN+rVV10 single point, 3 runs (118 atoms, 1 k-point): from 26 s to 32 s (both of those: charged cell) on 4 vCPUs (Intel Xeon), summing to 86 s.", "Our DFT code, r²SCAN+rVV10 single point with band energies, 2 runs (59 atoms, 36 k-points): 53 s (bands at 4 k-points) and 95 s (bands at 12 k-points) on 4 vCPUs (Intel Xeon).", "Its runs, timed or not, include those on the perfect crystal, and any on an element, but not those behind its hull of competing phases."]}}